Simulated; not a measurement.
{"material": "amorphous Sb₁₆Si₁₆Se₆₈", "family": "infrared chalcogenide glasses", "design": {"base": "Se", "second": "Sb", "second_percent": 16, "third": "Si", "third_percent": 16, "fourth": null, "fourth_percent": 0}, "nominal_atomic_percent": {"Sb": 16.0, "Se": 68.0, "Si": 16.0}, "method": "A learned potential (a NEP) cooled 6 melts of about 100 atoms (starting temperature 1200 K) at 0.7 K/ps, under 0.3 GPa, and another, PET-MAD, annealed them. r²SCAN+rVV10 then relaxed each glass's atoms and volume at 0 K. The melts were cooled under a load, which was chosen to bring six trial glasses near their measured densities. So fast a quench leaves more disorder than a real glass has, and the composition may really crystallise or unmix. VASP then calculated the cells in r²SCAN+rVV10 at one k-point, without spin. A cell counts as relaxed if no force is over 0.15 eV/Å. A learned potential proposes how the ions follow a strain or a field, and directions in which it slides are pinned. That can leave one cell's modulus a fifth too high. The moduli are Voigt's averages, an upper bound. Neighbours are counted within 0.4 Å of the sum of their covalent radii but not across four-membered rings, and their means are over the atoms. The mean bond length averages each kind of bond's median. The formation energy is from the elements' crystals and molecules, whose runs had their own cutoff and k-meshes, with no correction. The electrons' responses are plain r²SCAN's. The spectrum is of independent electrons on a finer mesh, with the empty bands raised by HSE06's shift. Tauc's line is fitted where α is 100,000 to 400,000 per cm. The index is at 1550 nm, from that spectrum alone. The index leaves out the defects' absorption, below the Tauc gap or under 0.25 eV in r²SCAN. A nearly gapless cell's index can be a fifth from the others'.", "check_against_measurements": {"summary": "Against measurements on chalcogenide films and glasses, this method's mean error, and its root-mean-square error in a change, were: density 3% low and 4% (32 cases, and 1 with no value); Young's modulus 14% low and 20% (32 cases); index 7% high and 11% (18 cases); dielectric constant κ 4% high and 24% (8 cases, and 2 with no value); Tauc gap 22% low and 29% (27 cases). Over amorphous materials of all sorts, they were 1% high and 2% for 50 bond lengths, and 1% high and 13% for 53 coordination numbers. Between like materials the Tauc gap did no better than predicting no change. There were too few cases to judge dielectric constant κ. No formation energy or thermal conductivity was compared.", "properties": {"density": {"bar": "met", "least_change_taken_as_resolved": "10%"}, "Young's modulus": {"bar": "missed, with an error in a change of 20%, against a bar of 13% and 44% for predicting no change", "least_change_taken_as_resolved": "22%"}, "refractive index": {"bar": "missed, with an error in a change of 11%, against a bar of 3.5% and 22% for predicting no change", "least_change_taken_as_resolved": "13%"}, "mean bond length": {"bar": "missed, with an error in a change of 2.7% among films, against a bar of 2% and 22% for predicting no change", "least_change_taken_as_resolved": "4%"}, "mean coordination number": {"bar": "missed, with an error in a change of 13% (15% among films), against a bar of 10% and 69% for predicting no change", "least_change_taken_as_resolved": "17%"}}, "failed": {"Tauc gap, between like materials": "an error in a change of 29%, against a bar of 9% and 24% for predicting no change"}}, "remarks": ["Tauc's line is fitted to the cells' mean r²SCAN spectrum of independent electrons, raised by that much, where α is 100,000 to 400,000 cm⁻¹."], "density_g_per_cm3": {"mean": 4.24, "standard_error": 0.015, "cells": 6}, "youngs_modulus_gpa": {"mean": 14.387, "standard_error": 1.023, "cells": 4}, "refractive_index": {"mean": 2.614, "standard_error": 0.014, "cells": 4}, "tauc_gap_ev": {"mean": 1.71, "standard_error": 0.078, "cells": 4}, "mean_coordination": {"mean": 2.533, "standard_error": 0.02, "cells": 6}, "mean_bond_length_angstrom": {"mean": 2.438, "standard_error": 0.002, "cells": 6}, "formation_energy_ev_per_atom": {"mean": -0.26, "standard_error": 0.003, "cells": 6}, "reuss_lower_bound_on_youngs_modulus_gpa": 12.217, "neighbours": {"Sb": {"Se": {"number": 3.26, "median_distance_angstrom": 2.637}}, "Se": {"Sb": {"number": 0.767, "median_distance_angstrom": 2.637}, "Se": {"number": 0.309, "median_distance_angstrom": 2.369}, "Si": {"number": 0.941, "median_distance_angstrom": 2.288}}, "Si": {"Se": {"number": 4.0, "median_distance_angstrom": 2.288}}}, "spectrum": {"note": "Near and below the gap it includes the defect states that so fast a quench leaves.", "photon_energy_ev": [0.7, 1.2, 1.7, 2.2, 2.7, 3.2, 3.7, 4.2, 4.7], "epsilon_2": [3.148, 1.876, 1.169, 1.854, 3.575, 5.917, 7.441, 7.931, 7.748]}, "notes_on_the_results": {"remarks": ["Cell 1 gave no response to a field. Its gap in r²SCAN is under 0.25 eV, which is too narrow for a finite field.", "Cell 1 gave no elastic constants. They came out unstable, which this method's noise can cause.", "Cell 3 gave no response to a field. Its gap in r²SCAN is under 0.25 eV, which is too narrow for a finite field.", "Cell 4 gave no response to a field. Its gap in r²SCAN is under 0.25 eV, which is too narrow for a finite field.", "Cell 5 gave no elastic constants. They came out unstable, which this method's noise can cause.", "HSE06's highest filled and lowest empty levels at Γ, which may be a defect's, lie 0.40, 0.79, 0.23, 0.19 eV apart in the cells. It puts the six levels on each side of the gap 0.43 eV further apart, on average, than r²SCAN does.", "The cells' own indices are 2.577, 2.629, 2.641, 2.610, and those cells' mean density is 4.238 g/cm³."]}, "run_times": ["melt and quench on a learned NEP in LAMMPS, and an anneal on PET-MAD-S 1.6, 6 runs (100 atoms): 986 to 1,077 s each on 4 vCPUs (AMD EPYC).", "r²SCAN+rVV10 relaxation in VASP, 6 runs (100 atoms): 561 to 1,598 s each on 16 vCPUs (AMD EPYC, Intel Xeon).", "r²SCAN response to a field in VASP, with no result, 3 runs: 99 to 173 s each on 16 vCPUs (AMD EPYC).", "r²SCAN+rVV10 elastic constants in VASP, with no result, 2 runs: 878 to 1,092 s each on 16 vCPUs (AMD EPYC).", "HSE06 levels in VASP, 4 runs (100 atoms): 179 to 365 s each on 16 vCPUs (AMD EPYC).", "r²SCAN optical spectrum in VASP, 4 runs (100 atoms): 449 to 686 s each on 16 vCPUs (AMD EPYC).", "r²SCAN response to a field in VASP (100 atoms): 3,167 s on 16 vCPUs (AMD EPYC).", "r²SCAN+rVV10 force constants in VASP (100 atoms): 693 s on 16 vCPUs (AMD EPYC).", "r²SCAN+rVV10 elastic constants in VASP, 4 runs (100 atoms): 751 to 1,279 s each on 16 vCPUs (AMD EPYC)."]}